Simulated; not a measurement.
{"formula": "Mg2HfNb3N6", "space_group": "C2/m", "property": "Bader charges", "method": {"name": "r²SCAN, with Bader's analysis of the density", "program": "our DFT code", "known_error": "In our tests on over 100 crystals, our DFT code's and VASP's mean charges of an element differed by 0.01 e in the median, and by about 0.3 e at most, in perchlorates, where our DFT code's match a calculation with all the electrons."}, "notes": ["A Bader charge is not an oxidation state: in a salt it's usually smaller, and in an alloy it also counts how the atoms share the space.", "Our own script averages the atoms' charges, and gives any maximum of the density on a bond between two like atoms of a non-metal or metalloid to those atoms.", "Electrons between the atoms, as in an electride, count as an atom's unless the density has a maximum there.", "The values leave out spin–orbit coupling."], "structure": {"cell": {"a": 5.326, "b": 9.225, "c": 5.479, "beta": 108.42}, "sites": [["Mg", "4g", 0, 0.3349, 0], ["Hf", "2a", 0, 0, 0], ["Nb", "2d", 0, 0.5, 0.5], ["Nb", "4h", 0, 0.1827, 0.5], ["N", "4i", 0.2485, 0, 0.7398], ["N", "8j", 0.2478, 0.1679, 0.2418]], "relaxed_in": "r²SCAN", "starting_structure": "a calculated one from the Alexandria database"}, "values": {"mean_charges_e": {"Mg": 1.73, "Hf": 2.28, "Nb": 1.92, "N": -1.91}, "mean_basin_volumes_Å3": {"Mg": 4.5, "Hf": 10.4, "Nb": 11.0, "N": 12.6}}, "ground_state": {"method": "r²SCAN", "program": "our DFT code", "energy_above_hull_meV_per_atom": 86, "magnetic_order": "none"}, "run_times": {"this_property": ["Our DFT code, r²SCAN single point with Bader charges (12 atoms, 800 k-points): 16 s on 16 vCPUs (AMD EPYC)."]}}